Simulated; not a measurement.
{"formula": "BaSrO2", "space_group": "R-3m", "property": "point defect", "of": {"defect": "O vacancy"}, "method": {"name": "HSE06 supercell at one k-point, with the atoms held where r²SCAN left them after a search in PBEsol, and corrected for its size", "program": "VASP 6.6.1, with our DFT code for the band gap and the permittivities, and pydefect 0.10.1 for the correction", "known_error": "Seven anion vacancies' levels were 0.5 eV from measured ones on average."}, "notes": ["Charges from +2 to 0 were calculated, in a supercell of 48 atoms whose images lie 10.0 Å apart. There, at one mean-value k-point, away from Γ, VASP relaxed five defect structures with PBEsol, and then, with r²SCAN, the best at each charge that the defect held. A relaxation stops, often at its first step in the second functional, once it is predicted to gain under 4 meV more in the first or 8 meV in the second, and that gain is counted. One that runs out of steps may have up to 50 meV left. The size correction (after Kumagai and Oba) uses a static permittivity of 28 to 29 by axis.", "The remaining notes are on the crystal's structure and ground state.", "The gap in r²SCAN is typically 20 to 30% too narrow, by our tests."], "caution": "Some of these results are doubtful; see the notes after them.", "values": {"host_band_gap_eV": 4.0, "stable_charges": [2, 1, 0], "further_charges_may_be_stable": true, "transition_levels": [{"charges": "+2/+1", "above_valence_band_eV": 2.55, "below_conduction_band_eV": 1.45}, {"charges": "+1/0", "above_valence_band_eV": null, "below_conduction_band_eV": null}]}, "structure": {"cell": {"a": 3.775, "c": 18.621}, "sites": [["Ba", "3a", 0, 0, 0], ["Sr", "3b", 0, 0, 0.5], ["O", "6c", 0, 0, 0.2448]], "relaxed_in": "r²SCAN", "starting_structure": "a calculated one from the Materials Project"}, "ground_state": {"method": "r²SCAN", "program": "our DFT code", "energy_above_hull_meV_per_atom": 23, "magnetic_order": "none"}, "notes_on_the_results": {"notes": ["VASP then ran HSE06 on three of the defect's structures and on the perfect cell, with the atoms held. Those are the states that were stable in r²SCAN or might become so, and the hybrid hasn't tested any other charge. The valence-band top is the perfect cell's highest level, moved by r²SCAN's step from its k-point to the true top, and the gap of 4.0 eV is HSE06's by our DFT code.", "A carrier that is widely spread in r²SCAN isn't shown to be localised in the hybrid. In so small a cell its exchange with itself and the size correction then make its level too deep, so that isn't settled.", "As the Fermi level rises through the gap, the defect's charge goes from +2 to +1, then 0. (+2/+1) lies 2.55 eV above the valence-band top and 1.45 eV below the conduction-band bottom. (+1/0) isn't settled, and came out 3.93 eV above the valence-band top and 0.07 eV below the conduction-band bottom. No negative state was found to be stable in the gap.", "Counting from the valence-band top, the study from r²SCAN's energies, in the same gap, has (+2/+1) at 2.60 eV; (+1/0) not settled.", "At a charge of +2, its 3 nearest Sr (at first 2.62 Å away) move about 0.2 Å outwards, and its 3 nearest Ba (at first 2.73 Å away) move about 0.15 Å outwards. At a charge of +1, with one unpaired electron and 74% of the atoms' spin on three Ba and three Sr, its 3 nearest Sr (at first 2.62 Å away) move about 0.15 Å outwards, and its 3 nearest Ba (at first 2.73 Å away) move about 0.1 Å outwards. At a charge of 0, its 3 nearest Sr (at first 2.62 Å away) move about 0.1 Å outwards, and its 3 nearest Ba (at first 2.73 Å away) move about 0.1 Å outwards.", "No run was made at a negative charge, since the search stops where PBEsol shows no level of the defect's own for more electrons, so such a state isn't ruled out.", "HSE06 often makes so wide a gap too narrow, by a few tenths of an eV or, in the widest, by over 2 eV, so levels may lie further from one edge or both than is given, and one just inside the true gap may be missed.", "The remaining notes are on the crystal's structure and ground state.", "Learned potentials relaxed some other structures of this formula and put them higher, and DFT didn't calculate them, so one may still be lower."]}, "run_times": {"this_property": ["Our DFT code, r²SCAN single point (4 atoms, 108 k-points): 3 s on 4 vCPUs (Intel Xeon 6975P-C).", "Our DFT code, HSE06 single point (4 atoms, 64 k-points): 4 s on 16 vCPUs (AMD EPYC).", "Our DFT code, r²SCAN single point with band energies (4 atoms, 256 k-points, bands at 4 k-points): 4 s on 4 vCPUs (AMD EPYC 9R45).", "Our DFT code, r²SCAN DFPT Γ-point phonons, permittivity and Born charges with their ground state (4 atoms, 108 k-points, further k-points of its own for the field's response): 30 s on 4 vCPUs (Intel Xeon Platinum 8259CL).", "pydefect, finite-size charge corrections, 7 runs: 2 to 3 s each on 4 vCPUs (AMD EPYC), summing to 18 s.", "Its runs, timed or not, include those on the perfect crystal, and the semilocal search for the defect's structures."]}}